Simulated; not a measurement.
{"formula": "CaNi2Al8", "space_group": "Pbam", "property": "surface energy and work function", "of": {"face": "(1 1 0)", "terminations": ["3 Al, with Al at 0.59 Å beneath it as cut", "Al, with Al at 0.66 Å beneath it as cut"]}, "method": {"name": "r²SCAN on a slab", "program": "dft", "known_error": "In our r²SCAN tests, work functions were 0.2 eV too low on average and up to 0.7 (37 faces of 16 crystals), and five elements' mean surface energies within 21% of measurement; compounds' are untested."}, "notes": ["The slab has no spin, so any moment that Ni would take up at the face is left out.", "The surface stress is rough: in our test on one face of a metal, it went from 0.8 to 1.9 N/m with the mesh and the thickness.", "The cut isn't flat, but goes round some atoms.", "The slab's two sides differ, so its energy and stress are their means, and any pair of numbers is in the order of the terminations.", "The slab is bare and stoichiometric. A learned potential (PET-OMat) chose its cut and starting positions, from which r²SCAN relaxed it, with its middle held. A reconstruction may have been missed, and no other thickness was tried."], "values": {"mean_surface_energy_J_per_m2": 1.18, "work_function_eV": [4.25, 3.69], "mean_tensile_surface_stress_averaged_over_directions_N_per_m": 1.7, "outer_atoms_move_out_from_slab_middle_A": [{"Al": {"least": -0.19, "greatest": -0.05}}, {"Al": -0.13}]}, "structure": {"cell": {"a": 12.485, "b": 14.393, "c": 3.947}, "sites": [["Ca", "4g", 0.1593, 0.1824, 0], ["Ni", "4g", 0.0354, 0.5939, 0], ["Ni", "4g", 0.1542, 0.9038, 0], ["Al", "2a", 0, 0, 0], ["Al", "2d", 0, 0.5, 0.5], ["Al", "4g", 0.0982, 0.7464, 0], ["Al", "4g", 0.1589, 0.4552, 0], ["Al", "4h", 0.0252, 0.8678, 0.5], ["Al", "4h", 0.0473, 0.3205, 0.5], ["Al", "4h", 0.1614, 0.6195, 0.5], ["Al", "4h", 0.1667, 0.0106, 0.5], ["Al", "4h", 0.2378, 0.8273, 0.5]], "relaxed_in": "r²SCAN", "starting_structure": "a calculated one from the Materials Project", "slab": {"atoms": 88, "thickness_A": 18.9, "surface_cell": {"a": 3.95, "b": 19.05, "gamma": 90.0}}}, "ground_state": {"method": "r²SCAN", "program": "dft", "energy_above_hull_meV_per_atom": 0, "magnetic_order": "none"}, "notes_on_the_results": {"notes": ["The cut breaks 23.9 Al–Al (2.66 to 3.14 Å), 19.9 Ca–Al (3.12 to 3.37 Å) and 4.0 Ni–Al (2.37 to 2.45 Å) bonds per nm², for the two new faces together.", "Another cut of this face gives 1.2 J/m², as the mean of its two sides."]}, "run_times": {"this_property": ["The learned potential PET-OMat, first guess at the structure, which DFT may not use (44 atoms): 16 s on 4 vCPUs (AMD EPYC).", "The learned potential PET-OMat, screening and relaxations of candidate slabs, 4 runs: from 55 s (at most 112 atoms, 1 face) to 3.6 min (at most 200 atoms, 8 faces) on 16 vCPUs, summing to 7.6 min.", "r²SCAN relaxation in a fixed cell, 4 runs (cell with vacuum, 5 steps): from 53 s (44 atoms, 30 k-points) to 3.6 min (88 atoms, 20 k-points) on 16 vCPUs (AMD EPYC), summing to 8.6 min.", "r²SCAN single point, 7 runs: from 41 s (44 atoms, 350 k-points) to 2.6 min (88 atoms, 42 k-points, cell with vacuum) on 16 vCPUs (AMD EPYC), summing to 11 min.", "Together these used 7.2 vCPU-hours.", "These runs were for 4 cuts of its faces together."]}}